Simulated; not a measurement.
{"formula": "C12H16CdK2N12O16", "space_group": "C2/m", "property": "relaxed structure and formation energy", "method": {"name": "r²SCAN+rVV10", "program": "dft", "known_error": "On molecular and organic crystals with hydrogen in our tests, none with a Hubbard U, it put 14 formation energies 0.1 eV per atom below their measured enthalpies, and made volumes 5% too small, on average. Its competing phases and elements may have used any of our builds. Put on one zero, their energies agreed within 0.13 meV per atom in nine of ten, but about one magnetic run in fifty ended in another state."}, "notes": ["The hull is built from a list of measured and predicted phases of these elements, in the same method. Most of those were relaxed by a learned potential and then loosely by DFT, which in a few left the potential's cell as it was.", "The formation energy leaves out zero-point energy, which matters with so much hydrogen, and in our tests those of compounds rich in N–H bonds lay 0.06 to 0.19 eV per atom below their measured enthalpies.", "The groups are judged by their atoms' distances, and leave out bonds to metals.", "A label such as C1 counts that element's sites, in the structure's order.", "Our list of phases has no other structure of this formula, so none was compared.", "The gap in r²SCAN+rVV10 is typically 20 to 30% too narrow, by our tests."], "structure": {"cell": {"a": 10.458, "b": 16.111, "c": 6.831, "beta": 97.85}, "sites": [["K", "4i", 0.3574, 0, 0.2171], ["Cd", "2a", 0, 0, 0], ["C", "4g", 0, 0.3164, 0], ["C", "4h", 0, 0.3176, 0.5], ["C", "8j", 0.1021, 0.1855, 0.5927], ["C", "8j", 0.1044, 0.1842, 0.0889], ["O", "4g", 0, 0.3923, 0], ["O", "4h", 0, 0.3935, 0.5], ["O", "4i", 0.1044, 0, 0.3308], ["O", "4i", 0.1928, 0, 0.8614], ["O", "8j", 0.1988, 0.1496, 0.6805], ["O", "8j", 0.2021, 0.1483, 0.1713], ["N", "4g", 0, 0.1425, 0], ["N", "4h", 0, 0.1432, 0.5], ["N", "8j", 0.1007, 0.2711, 0.591], ["N", "8j", 0.1013, 0.27, 0.0887], ["H", "8j", 0.071, 0.0487, 0.3935], ["H", "8j", 0.178, 0.302, 0.6699], ["H", "8j", 0.1789, 0.3014, 0.1649], ["H", "8j", 0.1981, 0.0493, 0.7785]], "relaxed_in": "r²SCAN+rVV10", "before_relaxation": {"source": "a measured one from the Crystallography Open Database", "space_group": "C2/m", "cell": {"a": 10.64, "b": 16.141, "c": 7.07, "beta": 99.25}, "sites": [["K", "4i", 0.3589, 0, 0.2162], ["Cd", "2a", 0, 0, 0], ["C", "4g", 0, 0.3157, 0], ["C", "4h", 0, 0.3185, 0.5], ["C", "8j", 0.1004, 0.1863, 0.5942], ["C", "8j", 0.1037, 0.1836, 0.0884], ["O", "4g", 0, 0.3912, 0], ["O", "4h", 0, 0.394, 0.5], ["O", "4i", 0.104, 0, 0.3237], ["O", "4i", 0.1904, 0, 0.8683], ["O", "8j", 0.1955, 0.151, 0.684], ["O", "8j", 0.2006, 0.1482, 0.169], ["N", "4g", 0, 0.1413, 0], ["N", "4h", 0, 0.1437, 0.5], ["N", "8j", 0.099, 0.2719, 0.5923], ["N", "8j", 0.0999, 0.2693, 0.089], ["H", "8j", 0.079, 0.0409, 0.373], ["H", "8j", 0.1642, 0.2976, 0.6526], ["H", "8j", 0.1648, 0.2951, 0.1495], ["H", "8j", 0.197, 0.0395, 0.803]]}}, "values": {"formation_energy_eV_per_atom": -0.884, "energy_above_hull_meV_per_atom": 0, "cohesive_energy_eV_per_atom": 4.89, "band_gap_eV": 5.05, "gap_is_direct": false, "least_direct_gap_eV": 5.08, "density_g_per_cm3": 2.26, "volume_Å3_per_atom": 9.66, "magnetic_order": "none", "covalent_groups_of_non_metals_per_formula_unit": {"C3H2N3O3": 4, "H2O": 4}, "dimensions_of_bonding": 3, "is_polar": false, "nearest_neighbours_Å": {"O–H": 0.98, "N–H": 1.03, "C–O": 1.22, "C–N": 1.35, "Cd–N": 2.3, "K–O": 2.78}, "neighbours": {"K": "8 O at 2.78 to 2.88 Å", "Cd": "2 N at 2.30 Å and 4 O (2 at 2.34 and 2 at 2.37 Å) [CdN₂O₄ octahedron, angles 86 to 94°]", "C1, C2, C3 and C4": "1 O at 1.22 to 1.25 Å and 2 N at 1.35 to 1.38 Å", "O1 and O2": "1 C at 1.22 Å and 2 K at 2.83 to 2.85 Å", "O3 and O4": "2 H at 0.98 Å (106 to 108° apart), 1 Cd at 2.34 to 2.37 Å and 1 K at 2.78 to 2.86 Å", "O5": "1 C at 1.25 Å", "O6": "1 C at 1.24 Å and 1 K at 2.88 Å", "N1": "2 C at 1.35 Å (120° apart) and 1 Cd at 2.30 Å", "N2": "2 C at 1.35 Å (119° apart)", "N3 and N4": "1 H at 1.03 to 1.04 Å and 2 C at 1.37 to 1.38 Å (C–N–C 124°)", "H1": "1 O at 0.98 Å, facing 1 N at 1.88 Å (O–H···N 177°)", "H2 and H3": "1 N at 1.03 to 1.04 Å, facing 1 O at 1.73 to 1.74 Å (N–H···O 173°)", "H4": "1 O at 0.98 Å, facing 1 O at 1.75 Å (O–H···O 166°)"}, "shortest_distances_of_other_pairs_Å": {"K–Cd": 3.83}, "lowest_mixture_of_other_formulas": [{"formula": "NH4HCO3", "space_group": "Pccn", "share_of_atoms": 0.297, "formation_energy_eV_per_atom": -0.965, "structure_is_from": "the Materials Project"}, {"formula": "KHCO3", "space_group": "P-1", "share_of_atoms": 0.203, "formation_energy_eV_per_atom": -1.664, "structure_is_from": "the Materials Project"}, {"formula": "NH4CH2O2N", "space_group": "Ibam", "share_of_atoms": 0.163, "formation_energy_eV_per_atom": -0.731, "structure_is_from": "the Materials Project"}, {"formula": "N2", "space_group": "P4_2/mnm", "share_of_atoms": 0.144, "formation_energy_eV_per_atom": -0.047, "structure_is_from": "the Materials Project"}, {"formula": "C", "share_of_atoms": 0.108}, {"formula": "CdCO3", "space_group": "R-3c", "share_of_atoms": 0.085, "formation_energy_eV_per_atom": -1.547, "structure_is_from": "the Materials Project"}], "energy_above_that_mixture_meV_per_atom": -3}, "measured": ["Measured at an unlisted temperature: a = 10.640 Å, b = 16.141 Å, c = 7.070 Å and β = 99.25° (Kang et al., CrystEngComm, 2020; COD 7240078). The relaxed volume is 4.9% smaller. In the measured cell, the relaxed fractional coordinates put every atom but H within 0.06 Å of its measured place, and every H within 0.24 Å. A measured place of H is often rough, above all where it was found with X-rays, which hardly see H and put it too near the atom that it is bonded to."], "notes_on_the_results": {"notes": ["DFT reaches this structure both by itself and after a learned potential has taken the relaxation's first steps. No distortion of lower symmetry was looked for, except any that an order of spins or orbitals brings, so the crystal may be unstable against one.", "Through its 4 O and 2 N, Cd shares corners with 4 C. Through their 1 O and 2 N, C1 to C3 each share corners with 2 C (C–N–C 119 to 124°). Through its 1 O and 2 N, C4 shares corners with 1 Cd and 2 C (C–N–C 120 to 124°). That count leaves out K.", "The formation energy is relative to bcc K, hcp Cd, graphite, O₂ molecules, N₂ molecules and H₂ molecules.", "No moments survive from a start with parallel spins.", "The band gap is indirect, from a point near k = (0.33, 0, −0.22) to the zone-boundary point k = (0, 1, 0). The least direct gap lies at a point near k = (0, 0.67, 0). Here k is in the reciprocal axes of the conventional cell."]}, "run_times": {"relaxation_and_ground_state": ["The learned potential PET-MAD, first guess at the structure, which DFT may not use (59 atoms): 31 s on 4 vCPUs (AMD EPYC).", "r²SCAN+rVV10 single point, 3 runs (59 atoms): from 16 s (24 k-points, spin-polarised) to 20 s (80 k-points) on 16 vCPUs (AMD EPYC), summing to 55 s.", "r²SCAN+rVV10 relaxation, 2 runs (59 atoms): 14 s (12 k-points, 8 steps) and 23 s (24 k-points, 7 steps) on 16 vCPUs (AMD EPYC).", "r²SCAN+rVV10 single point with band energies, 2 runs (59 atoms, 24 k-points): 17 s (bands at 24 k-points) and 27 s (bands at 51 k-points) on 16 vCPUs (AMD EPYC).", "Together these used 38 vCPU-minutes."]}}